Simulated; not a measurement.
{"formula": "PtIn4Ga", "space_group": "I4_1/amd", "property": "relaxed structure and formation energy", "method": {"name": "r²SCAN", "program": "dft", "known_error": "On alloys and other crystals with few anions or none in our tests, it missed measured formation enthalpies by 0.05 eV per atom and volumes by 1.5% on average. Its competing phases and elements may have used any of our builds. Put on one zero, their energies agreed within 0.13 meV per atom in nine of ten, but about one magnetic run in fifty ended in another state."}, "notes": ["A learned potential took the relaxation's first steps, and DFT finished it. No distortion of lower symmetry was looked for, except any that an order of spins or orbitals brings, so the crystal may be unstable against one.", "The hull is built from a list of measured and predicted phases of these elements, in the same method. Most of those were relaxed by a learned potential and then loosely by DFT, which in a few left the potential's cell as it was.", "In our tests the cohesive energies of 22 transition metals missed by 0.4 eV per atom on average, and a compound carries its elements' errors in proportion.", "The states at the Fermi level are averaged over about 0.1 eV.", "The formation energy is relative to fcc Pt, tetragonal In and α-Ga.", "Our list of phases has no other structure of this formula, so none was compared."], "structure": {"origin_choice": 2, "cell": {"a": 6.511, "c": 13.039}, "sites": [["Pt", "4a", 0, 0.75, 0.125], ["In", "16f", 0.2407, 0, 0], ["Ga", "4b", 0, 0.25, 0.375]], "relaxed_in": "r²SCAN", "before_relaxation": {"source": "a guess, made by putting other elements into another crystal's structure, and relaxing or resizing it with learned potentials", "space_group": "I4_1/amd", "origin_choice": 2, "cell": {"a": 6.54, "c": 13.002}, "sites": [["Pt", "4a", 0, 0.75, 0.125], ["In", "16f", 0.2376, 0, 0], ["Ga", "4b", 0, 0.25, 0.375]]}}, "values": {"formation_energy_eV_per_atom": -0.32, "energy_above_hull_meV_per_atom": 5, "cohesive_energy_eV_per_atom": 3.34, "band_gap_eV": 0.0, "states_at_fermi_level_per_eV_per_atom": 0.34, "unenhanced_sommerfeld_coefficient_mJ_per_K2_per_mol_of_atoms": 0.8, "density_g_per_cm3": 8.7, "volume_Å3_per_atom": 23.03, "magnetic_order": "none", "formation_energy_with_spin_orbit_eV_per_atom": -0.312, "band_gap_with_spin_orbit_eV": 0.0, "states_at_fermi_level_with_spin_orbit_per_eV_per_atom": 0.33, "dimensions_of_bonding": 3, "is_polar": false, "nearest_neighbours_Å": {"Pt–In": 2.79, "In–Ga": 2.86}, "neighbours": {"Pt": "8 In at 2.79 Å [cube]", "In": "2 Pt at 2.79 Å, 2 Ga at 2.86 Å and 6 In (1 at 3.13, 4 at 3.26 and 1 at 3.38 Å)", "Ga": "8 In at 2.86 Å [cube]"}, "lowest_mixture_of_other_formulas": [{"formula": "Pt3In8Ga", "space_group": "Pm-3m", "share_of_atoms": 0.4, "formation_energy_eV_per_atom": -0.477, "structure_is_by_analogy": true}, {"formula": "In", "space_group": "Cmce", "share_of_atoms": 0.4, "formation_energy_eV_per_atom": -0.019, "lies_below_the_elements_reference": true, "structure_is_by_analogy": true}, {"formula": "PtGa2", "space_group": "Fm-3m", "share_of_atoms": 0.2, "formation_energy_eV_per_atom": -0.63, "structure_is_from": "the Materials Project"}], "energy_above_that_mixture_meV_per_atom": 5}, "notes_on_the_results": {"notes": ["The values with spin–orbit coupling rest on a further run, with no atom moved. All the others leave it out. The coupling's change in the states at the Fermi level is only rough, above all near a band's edge, since its tetrahedra aren't corrected for the bands' curvature.", "The relaxed crystal is itself among the listed phases, one built by analogy with a form of PtGaAl₄.", "No moments survive from a start with parallel spins."]}, "run_times": {"relaxation_and_ground_state": ["The learned potential PET-MAD, first guess at the structure, which DFT may not use (12 atoms): 8 s on 4 vCPUs (AMD EPYC).", "r²SCAN single point, 4 runs (12 atoms): from 9 s (147 k-points, light settings) to 19 s (392 k-points) on 4 vCPUs (AMD EPYC), summing to 56 s.", "r²SCAN relaxation (12 atoms, 147 k-points, 5 steps): 15 s on 16 vCPUs (AMD EPYC).", "r²SCAN single point with band energies (12 atoms, 200 k-points, bands at 90 k-points): 14 s on 16 vCPUs (AMD EPYC).", "r²SCAN single point with density of states (12 atoms, 75 k-points, 600-point k-mesh for the density of states): 23 s on 4 vCPUs (AMD EPYC).", "r²SCAN+SOC single point with density of states (12 atoms, 75 k-points, 600-point k-mesh for the density of states): 22 s on 16 vCPUs (AMD EPYC).", "Together these used 19 vCPU-minutes."]}}